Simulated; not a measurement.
{"formula": "MoSe2", "space_group": "P6_3/mmc", "property": "the electronic and static permittivities, Born charges and optical vibrations at Γ", "method": {"name": "the dielectric response, starting from the crystal as relaxed in revPBE+D3", "program": "our DFT code", "run_in": "revPBE+D3", "as_run": ["Our DFT code calculated the response to a field and the vibrations at Γ by perturbation theory in revPBE+D3, for the relaxed crystal."], "by_quantity": ["birefringence: revPBE+D3, of the electrons alone, at long wavelengths; in size", "refractive index: revPBE+D3, of the electrons alone, at long wavelengths"], "in_general": "Perturbation theory gives the electronic permittivity and, except in most magnets, the Born charges. Where it can't take the ground state's functional, another stands in. Harmonic vibrations give the ions' part. Against measurements, r²SCAN's electronic permittivity was typically 5% off (HSE06's 2%), at worst 31% high or 66% low, and the top frequency 3%. Across 120 crystals, r²SCAN's static permittivity was typically 4% off below 20, and 21% above. Our DFT code gives the electrons' response and force constants. A repeat uses VASP. Our own scripts take slopes where runs give only forces or Berry phases, impose symmetry and sum rules, find the modes, and apply Gonze and Lee's formulas.", "caveats": ["In our tests r²SCAN's ε∞ was 7% above measurement in GaAs, but 29% in Cu₂O, whose band edge has d states."]}, "notes": ["Our DFT code calculated the response to a field and the vibrations at Γ by perturbation theory in revPBE+D3, for the relaxed crystal."], "caution": "Some of these results are doubtful; see the notes after them.", "structure": {"cell": {"a": 3.252, "c": 12.4}, "sites": [["Mo", "2c", "1/3", "2/3", 0.25], ["Se", "4f", "1/3", "2/3", 0.6147]], "relaxed_in": "revPBE+D3", "starting_structure": "a calculated one from the Materials Project"}, "values": {"electronic_permittivity": 15.11, "static_permittivity": 15.6, "refractive_index": 3.887, "birefringence": 0.962, "lowest_optical_vibration_at_Γ_in_cm⁻¹": 38, "highest_vibration_at_Γ_without_the_longitudinal_shift_in_cm⁻¹": 355, "highest_vibration_at_Γ_with_the_longitudinal_shift_in_cm⁻¹": 355}, "notes_on_the_results": {"notes": ["Electronic permittivity ε∞, with the ions held: 17.48 in the plane of a and b and 10.37 along c, with a mean of 15.11. Well below the gap and above the vibrations, the mean gives a refractive index of 3.887, and the birefringence is 0.962, with the lower index for a field along c. In revPBE+D3, whose gaps are usually too narrow, the least direct gap is only 1.50 eV, so the index and the figures that follow from it may be too large. In our tests r²SCAN's ε∞ was 7% above measurement in GaAs, but 29% in Cu₂O, whose band edge has d states.", "Born charges in e, as means over directions: Mo −1.64 (principal values −1.83, −1.83 and −1.26), Se +0.82.", "Static permittivity, with the ions free and the cell held: 18.1 in the plane of a and b and 10.6 along c, with a mean of 15.6. Of the 0.46 that the ions add to the mean, 0.40 comes from the vibration at 286 cm⁻¹ (kinetic energy 62% Mo and 38% Se) and 0.06 from that at 350 cm⁻¹ (62% Mo and 38% Se). The polar vibrations' mean frequency, weighted by what each adds and taken over inverse squares, is 293 cm⁻¹.", "Optical vibrations at Γ, without the longitudinal shift, in cm⁻¹: 38 (×2), 65, 167 (×2), 171 (×2), 240, 251, 285 (×2), 286* (×2), 350*, 355. Those marked * are infrared-active. The lowest one's kinetic energy is 62% Se and 38% Mo, and the highest one's 61% Mo and 39% Se. With the field that a long polar wave brings, the polar vibrations reach 353 cm⁻¹ at most, so the highest frequency is still the 355 of one that isn't polar."], "on_the_method": {"caveats": ["In revPBE+D3, whose gaps are usually too narrow, the least direct gap is only 1.50 eV, so the index and the figures that follow from it may be too large."]}}, "run_times": {"this_calculation": ["Our DFT code, revPBE+D3 DFPT Γ-point phonons, permittivity and Born charges with their ground state (6 atoms, 300 k-points, 400-point k-mesh for the field's response in a reduced basis): 77 s on 4 vCPUs (AMD EPYC)."]}}